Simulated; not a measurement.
{"material": "amorphous Zr₀.₈Ca₀.₂O₁.₈ on 4H-SiC", "family": "amorphous insulators on GaN and silicon carbide", "design": {"channel": "4H-SiC", "host": "Zr", "guest": "Ca", "share": 0.2, "nitrogen": 0}, "what": "one cell of amorphous Zr₀.₈Ca₀.₂O₁.₈", "formula": "Ca7Zr28O63", "method": "Quenched from the melt with the learned potential PET-MAD, which also gave the vibrations, and relaxed with its cell in r²SCAN (our DFT code). The gap with vibrations is from one snapshot, so its difference from the gap at rest is noisy. A gap is at Γ. It passes over one filled level for every 20 anions, and up to as many empty ones that are spread over fewer than ten atoms. The optical permittivity is from r²SCAN in VASP.", "check_against_measurements": {"summary": "Barriers for holes were compared with 18 photoemission values from three groups, mostly of simple oxides on GaN. A change of insulator within one group's values was 0.63 eV off, against 1.03 eV for predicting no change, but among the metal oxides alone it was hardly better than predicting no change. Barriers for electrons failed the same check (1.6 eV off, no better than no change), and oxynitrides, the interface's own dipole and the other properties are unchecked.", "properties": {"barrier for holes": {"bar": "missed, with an error in a change of 0.63 eV, where 0.5 was allowed and predicting no change gives 1.03", "least_change_taken_as_resolved": "0.65 eV"}}, "failed": {"barrier for electrons": "an error in a change of 1.63 eV, against a bar of 0.50 and 1.60 for predicting no change"}}, "known_limit": "Against 12 measured cases on GaN and SiC, ten of this method's conduction edges were within about 0.8 eV, as often high as low. MgO's was about 3 eV too low, and that of an oxide of Al and Ti 1.5 eV too high. So a change in the barrier for electrons between insulators was no better than predicting none.", "caveats": ["By our own rule, a cell is partly crystallised if its cations' strongest Bragg peak is over half a perfect crystal's. Glassy ones have 0.15 to 0.4 of it, and some lie between.", "The hybrid's gaps of these glasses can miss those of real films by about 2 eV either way. Silica's is 9.9 eV against a measured 8.9 (Afanas'ev and Stesmans, 2000), and MgO's barriers on GaN are 2.3 eV for holes and 0.1 for electrons, against a measured 1.2 and 2.8 (Supardan and colleagues, 2019)."], "quench_ps": 14.1, "partly_crystallised": false, "density_g_cm3": 4.759, "optical_permittivity_zz": 4.164, "gap_ev": {"r2scan": 4.214, "hse06": 5.263, "dielectric_dependent_pbe0": 5.937, "dielectric_dependent_pbe0_with_vibrations": 5.581}, "cations": {"Ca": {"anions_around": 6.143, "median_bond_angstrom": 2.406}, "Zr": {"anions_around": 6.107, "median_bond_angstrom": 2.108}}, "largest_force_left_ev_angstrom": 0.047, "structure_from_learned_potential": {"lattice_angstrom": [[11.007, 0.0, 0.0], [0.0, 11.007, 0.0], [0.0, 0.0, 11.007]], "sites_fractional": [["Ca", 0.2642, 0.2005, 0.8113], ["Zr", 0.2447, 0.7453, 0.4189], ["Ca", 0.8929, 0.3061, 0.8495], ["Zr", 0.7021, 0.8665, 0.4263], ["Zr", 0.1379, 0.4328, 0.9929], ["O", 0.6553, 0.0101, 0.8712], ["O", 0.4681, 0.5349, 0.6518], ["Zr", 0.0431, 0.3107, 0.2626], ["O", 0.2261, 0.6041, 0.5721], ["O", 0.9428, 0.0439, 0.5718], ["O", 0.2018, 0.3382, 0.1748], ["O", 0.5329, 0.8418, 0.2883], ["O", 0.645, 0.9695, 0.585], ["Zr", 0.6106, 0.171, 0.947], ["O", 0.6914, 0.5255, 0.6016], ["O", 0.0556, 0.5983, 0.9545], ["O", 0.5214, 0.5254, 0.8942], ["O", 0.2334, 0.5858, 0.1219], ["Zr", 0.9879, 0.8749, 0.5126], ["O", 0.7278, 0.5684, 0.1058], ["Zr", 0.1499, 0.0272, 0.2716], ["O", 0.1556, 0.4804, 0.3526], ["Ca", 0.5532, 0.1639, 0.6294], ["O", 0.1531, 0.9436, 0.4452], ["Zr", 0.1265, 0.7043, 0.8135], ["O", 0.6497, 0.2958, 0.5143], ["Zr", 0.628, 0.8345, 0.9165], ["Zr", 0.5046, 0.02, 0.2666], ["O", 0.0694, 0.9412, 0.1214], ["O", 0.3786, 0.6333, 0.3703], ["O", 0.0035, 0.605, 0.7038], ["O", 0.9669, 0.3348, 0.4333], ["O", 0.1893, 0.1509, 0.0086], ["O", 0.3363, 0.8331, 0.55], ["O", 0.2009, 0.9918, 0.8186], ["Zr", 0.6027, 0.6968, 0.1751], ["Zr", 0.8265, 0.6342, 0.6796], ["O", 0.4338, 0.1884, 0.9287], ["O", 0.576, 0.7464, 0.5145], ["O", 0.8934, 0.4786, 0.2844], ["Zr", 0.3848, 0.6047, 0.9866], ["O", 0.9721, 0.7033, 0.1616], ["O", 0.3185, 0.0723, 0.2178], ["O", 0.7407, 0.2809, 0.0133], ["Zr", 0.791, 0.4018, 0.4664], ["Zr", 0.0199, 0.2148, 0.5636], ["Zr", 0.0749, 0.0164, 0.9457], ["Zr", 0.3002, 0.4661, 0.6825], ["O", 0.6381, 0.4861, 0.369], ["O", 0.7365, 0.2977, 0.2818], ["Zr", 0.3257, 0.4779, 0.254], ["O", 0.4155, 0.4102, 0.4243], ["O", 0.5013, 0.7553, 0.0287], ["O", 0.6865, 0.0148, 0.3219], ["O", 0.4671, 0.5669, 0.1567], ["O", 0.7243, 0.8199, 0.0771], ["Zr", 0.5615, 0.3035, 0.3482], ["Zr", 0.1369, 0.7541, 0.0937], ["O", 0.4042, 0.0251, 0.6675], ["O", 0.885, 0.3076, 0.6391], ["O", 0.3854, 0.3064, 0.6796], ["O", 0.0577, 0.7058, 0.4276], ["O", 0.4784, 0.1429, 0.4059], ["O", 0.64, 0.2711, 0.7899], ["Ca", 0.8459, 0.9902, 0.1879], ["Zr", 0.3422, 0.2233, 0.0847], ["Zr", 0.499, 0.8664, 0.6349], ["O", 0.8886, 0.5637, 0.5014], ["O", 0.0315, 0.8245, 0.9231], ["O", 0.7798, 0.5146, 0.8207], ["O", 0.258, 0.7528, 0.952], ["O", 0.5509, 0.1114, 0.1207], ["O", 0.2205, 0.8211, 0.2518], ["O", 0.5059, 0.7873, 0.7889], ["O", 0.1413, 0.1885, 0.3832], ["O", 0.9306, 0.089, 0.8713], ["O", 0.8891, 0.8741, 0.355], ["Zr", 0.2291, 0.9691, 0.642], ["Ca", 0.8646, 0.6742, 0.9843], ["Ca", 0.8173, 0.974, 0.7321], ["Zr", 0.9022, 0.6602, 0.3175], ["O", 0.9937, 0.1369, 0.2213], ["O", 0.8301, 0.8018, 0.5789], ["O", 0.1793, 0.1408, 0.6249], ["O", 0.3206, 0.3956, 0.9926], ["O", 0.0982, 0.8312, 0.6633], ["O", 0.2573, 0.5594, 0.8328], ["Zr", 0.7906, 0.4037, 0.1408], ["Ca", 0.3049, 0.2425, 0.4906], ["O", 0.7276, 0.7086, 0.3232], ["Zr", 0.613, 0.4518, 0.7645], ["O", 0.1546, 0.3733, 0.593], ["Zr", 0.0741, 0.517, 0.513], ["Zr", 0.5232, 0.5701, 0.482], ["O", 0.1016, 0.3401, 0.8482], ["O", 0.7693, 0.7689, 0.8163], ["O", 0.4393, 0.3277, 0.2084], ["O", 0.9703, 0.3739, 0.0855]]}, "structure_after_r2scan": {"lattice_angstrom": [[11.061, 0.075, -0.097], [0.075, 10.778, -0.145], [-0.097, -0.145, 11.25]], "sites_fractional": [["Ca", 0.2618, 0.2228, 0.8142], ["Zr", 0.2433, 0.7476, 0.4225], ["Ca", 0.8767, 0.3043, 0.8426], ["Zr", 0.7166, 0.8747, 0.4361], ["Zr", 0.1227, 0.4209, 0.0057], ["O", 0.6544, 0.0091, 0.8724], ["O", 0.4747, 0.5538, 0.6383], ["Zr", 0.0485, 0.3122, 0.2729], ["O", 0.2285, 0.6085, 0.5608], ["O", 0.9494, 0.0472, 0.5829], ["O", 0.2046, 0.3313, 0.1816], ["O", 0.5032, 0.8356, 0.2467], ["O", 0.6533, 0.9781, 0.5872], ["Zr", 0.6054, 0.1729, 0.9451], ["O", 0.6926, 0.5342, 0.5958], ["O", 0.0547, 0.593, 0.9578], ["O", 0.5036, 0.505, 0.8737], ["O", 0.2226, 0.5819, 0.1313], ["Zr", 0.9953, 0.8747, 0.5242], ["O", 0.7296, 0.5576, 0.1068], ["Zr", 0.1486, 0.0222, 0.2784], ["O", 0.1567, 0.473, 0.3579], ["Ca", 0.5585, 0.1677, 0.628], ["O", 0.1564, 0.9412, 0.4555], ["Zr", 0.124, 0.7012, 0.818], ["O", 0.643, 0.3085, 0.52], ["Zr", 0.6316, 0.8291, 0.9103], ["Zr", 0.498, 0.0153, 0.2571], ["O", 0.075, 0.9466, 0.1185], ["O", 0.3774, 0.637, 0.365], ["O", 0.0049, 0.603, 0.7039], ["O", 0.9719, 0.3402, 0.44], ["O", 0.189, 0.1597, 0.0072], ["O", 0.3411, 0.8316, 0.5538], ["O", 0.2067, 0.9969, 0.8227], ["Zr", 0.5984, 0.6951, 0.1636], ["Zr", 0.8276, 0.6337, 0.6811], ["O", 0.4301, 0.1963, 0.928], ["O", 0.5783, 0.7618, 0.4934], ["O", 0.8956, 0.4772, 0.2891], ["Zr", 0.3792, 0.5886, 0.9823], ["O", 0.9653, 0.7104, 0.163], ["O", 0.312, 0.0722, 0.2196], ["O", 0.7381, 0.2729, 0.0219], ["Zr", 0.792, 0.4029, 0.469], ["Zr", 0.0265, 0.2188, 0.5673], ["Zr", 0.0784, 0.0206, 0.9462], ["Zr", 0.3129, 0.481, 0.6697], ["O", 0.6398, 0.4897, 0.364], ["O", 0.7373, 0.2907, 0.295], ["Zr", 0.3237, 0.4784, 0.2531], ["O", 0.4173, 0.4129, 0.4245], ["O", 0.5127, 0.7286, 0.0038], ["O", 0.6793, 0.0014, 0.3164], ["O", 0.4612, 0.5641, 0.1505], ["O", 0.7229, 0.8171, 0.0714], ["Zr", 0.5599, 0.3019, 0.3523], ["Zr", 0.1333, 0.7521, 0.0955], ["O", 0.4107, 0.0308, 0.6672], ["O", 0.8831, 0.3127, 0.634], ["O", 0.3998, 0.3168, 0.677], ["O", 0.0565, 0.7042, 0.4279], ["O", 0.4798, 0.1411, 0.4044], ["O", 0.648, 0.2672, 0.7905], ["Ca", 0.8477, 0.9768, 0.1904], ["Zr", 0.344, 0.2171, 0.0867], ["Zr", 0.5059, 0.8722, 0.6281], ["O", 0.8874, 0.5688, 0.5011], ["O", 0.0347, 0.8252, 0.9251], ["O", 0.7715, 0.5126, 0.8141], ["O", 0.2579, 0.7442, 0.962], ["O", 0.5356, 0.1074, 0.1134], ["O", 0.2073, 0.8221, 0.2586], ["O", 0.5204, 0.7866, 0.7728], ["O", 0.1427, 0.1865, 0.3941], ["O", 0.9324, 0.0889, 0.8721], ["O", 0.8955, 0.879, 0.3666], ["Zr", 0.2362, 0.9709, 0.6517], ["Ca", 0.861, 0.6629, 0.9862], ["Ca", 0.8192, 0.9754, 0.7378], ["Zr", 0.9004, 0.6634, 0.315], ["O", 0.9931, 0.1339, 0.2341], ["O", 0.8364, 0.8069, 0.5866], ["O", 0.1859, 0.1455, 0.6318], ["O", 0.3077, 0.396, 0.994], ["O", 0.1065, 0.8283, 0.6688], ["O", 0.2586, 0.5627, 0.8185], ["Zr", 0.789, 0.393, 0.1527], ["Ca", 0.3094, 0.2409, 0.4936], ["O", 0.7277, 0.7218, 0.3136], ["Zr", 0.6078, 0.4482, 0.7479], ["O", 0.1592, 0.3789, 0.6008], ["Zr", 0.0728, 0.5182, 0.5127], ["Zr", 0.5259, 0.5784, 0.4715], ["O", 0.0809, 0.3364, 0.8589], ["O", 0.7781, 0.7682, 0.8175], ["O", 0.4416, 0.3275, 0.2096], ["O", 0.9683, 0.3667, 0.1005]]}, "run_times": ["r²SCAN and HSE06 on the channel's crystal in our DFT code (8 atoms): 8 s on 16 vCPUs (Intel Xeon).", "melt, quench and vibrations of the glass with PET-MAD, 6 runs (98 atoms): 1,842 to 2,009 s each on 4 vCPUs (AMD EPYC).", "r²SCAN relaxation of the glass in our DFT code, 6 runs (98 atoms): 168 to 707 s each on 16 vCPUs (AMD EPYC, Intel Xeon).", "levels of the glass in our DFT code, once with HSE06 and twice with dielectric-dependent PBE0, 6 runs (98 atoms): 200 to 255 s each on 16 vCPUs (AMD EPYC).", "melt and quench of the insulator on the channel with PET-MAD, 10 runs (278 atoms): 494 to 1,716 s each on 16 vCPUs (AMD EPYC, Intel Xeon).", "r²SCAN relaxation of the stack in our DFT code, 10 runs (374 atoms): 199 to 509 s each on 16 vCPUs (Intel Xeon)."]}